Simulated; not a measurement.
{"series": "The ions of MoH2X, in the gas", "what_changes": "the ligand X", "about": "These values are gathered from the members' own records, and the series may have further members that aren't given here. A pair of members is compared in the methods that have both. The methods disagree on it if two put it in opposite orders, each by more than any stated margin, and it's otherwise too close to tell if one is within that margin. Signs are counted likewise. A percentage is null where the mean size is within the margin. Agreement between methods doesn't show that they're right.", "quantities": [{"quantity": "the vertical ionisation energy, in eV", "methods_and_checks": ["Single points in PySCF, in a triple-zeta basis with diffuse functions (quadruple zeta for CCSD(T)), on ωB97X-D3(BJ) structures, with a shared spin–orbit shift and, unless the value is vertical, zero-point energy. A member may never have been made. The check that follows covers only the members that are marked as within it. On 24 measured vertical ionisation energies of transition metals' compounds (d⁰ and d¹⁰ halides and oxides, metallocenes and two carbonyls), ωB97M-V is off by a mean of 0.22 eV (2.3%), which passes the limit of 5% that was set beforehand, as do its trends."], "members": [{"member": "MoCpH2 (X = Cp)", "ωB97M-V": 7.81, "PBE0-D3(BJ)": 7.79, "r²SCAN-D4": 7.76, "B2GP-PLYP-D3(BJ)": 7.73, "CCSD(T)": 7.81}, {"member": "Mo(EtCp)H2 (X = EtCp, ethylcyclopentadienyl)", "ωB97M-V": 7.59, "PBE0-D3(BJ)": 7.56, "r²SCAN-D4": 7.52, "B2GP-PLYP-D3(BJ)": 7.51, "CCSD(T)": 7.6}, {"member": "Mo(iPrCp)H2 (X = iPrCp, isopropylcyclopentadienyl)", "ωB97M-V": 7.57, "PBE0-D3(BJ)": 7.53, "r²SCAN-D4": 7.49, "B2GP-PLYP-D3(BJ)": 7.48}, {"member": "MoH3 (X = H)", "ωB97M-V": 8.85, "PBE0-D3(BJ)": 8.93, "r²SCAN-D4": 8.95, "B2GP-PLYP-D3(BJ)": 8.87, "CCSD(T)": 8.86}, {"member": "MoH2F (X = F)", "ωB97M-V": 9.09, "PBE0-D3(BJ)": 9.14, "r²SCAN-D4": 9.09, "B2GP-PLYP-D3(BJ)": 9.1, "CCSD(T)": 9.1}, {"member": "MoH2Cl (X = Cl)", "ωB97M-V": 8.97, "PBE0-D3(BJ)": 8.97, "r²SCAN-D4": 8.91, "B2GP-PLYP-D3(BJ)": 8.91, "CCSD(T)": 8.92}], "agreement": {"margin": 0.05, "all methods": {"on_each_member's_sign": {"agree": 6, "disagree": 0}, "on_each_pair's_order": {"agree": 13, "disagree": 0, "too_close_to_tell": 2}}, "PBE0-D3(BJ) against ωB97M-V": {"on_each_member's_sign": {"agree": 6, "disagree": 0}, "on_each_pair's_order": {"agree": 13, "disagree": 0, "too_close_to_tell": 2}, "mean_difference": 0.00667, "mean_absolute_difference_as_percent_of_the_mean_size": 0.4, "mean_absolute_difference_in_changes_between_members_as_percent_of_their_mean_size": 6.7}, "r²SCAN-D4 against ωB97M-V": {"on_each_member's_sign": {"agree": 6, "disagree": 0}, "on_each_pair's_order": {"agree": 13, "disagree": 0, "too_close_to_tell": 2}, "mean_difference": -0.0267, "mean_absolute_difference_as_percent_of_the_mean_size": 0.7, "mean_absolute_difference_in_changes_between_members_as_percent_of_their_mean_size": 8.8}, "B2GP-PLYP-D3(BJ) against ωB97M-V": {"on_each_member's_sign": {"agree": 6, "disagree": 0}, "on_each_pair's_order": {"agree": 13, "disagree": 0, "too_close_to_tell": 2}, "mean_difference": -0.0467, "mean_absolute_difference_as_percent_of_the_mean_size": 0.7, "mean_absolute_difference_in_changes_between_members_as_percent_of_their_mean_size": 6.6}, "CCSD(T) against ωB97M-V": {"on_each_member's_sign": {"agree": 5, "disagree": 0}, "on_each_pair's_order": {"agree": 10, "disagree": 0}, "mean_difference": -0.004, "mean_absolute_difference_as_percent_of_the_mean_size": 0.2, "mean_absolute_difference_in_changes_between_members_as_percent_of_their_mean_size": 3.1}}}, {"quantity": "the adiabatic ionisation energy, in eV", "methods_and_checks": ["Single points in PySCF, in a triple-zeta basis with diffuse functions (quadruple zeta for CCSD(T)), on ωB97X-D3(BJ) structures, with a shared spin–orbit shift and, unless the value is vertical, zero-point energy. A member may never have been made. Each ion has the lowest form that any start reached. Other isomers weren't searched for, and may lie lower. The check that follows covers only the members that are marked as within it. On 23 measured adiabatic ionisation energies of transition metals' compounds (small oxides, carbonyls, Cp compounds and three monofluorides), ωB97M-V is off by a mean of 0.22 eV (2.9%), which passes the limit of 5% that was set beforehand, as do its trends."], "members": [{"member": "MoCpH2 (X = Cp)", "note": "MoCpH2⁺ has 1 new H–H contact at a bonding distance (0.88 Å). So this value isn't comparable with an intact ion's. ", "ωB97M-V": 6.64, "PBE0-D3(BJ)": 6.62, "r²SCAN-D4": 6.75, "B2GP-PLYP-D3(BJ)": 6.56, "CCSD(T)": 6.69}, {"member": "Mo(EtCp)H2 (X = EtCp, ethylcyclopentadienyl)", "note": "Mo(EtCp)H2⁺ has 1 new H–H contact at a bonding distance (0.91 Å). So this value isn't comparable with an intact ion's. ", "ωB97M-V": 6.38, "PBE0-D3(BJ)": 6.38, "r²SCAN-D4": 6.46, "B2GP-PLYP-D3(BJ)": 6.34, "CCSD(T)": 6.43}, {"member": "Mo(iPrCp)H2 (X = iPrCp, isopropylcyclopentadienyl)", "note": "Mo(iPrCp)H2⁺ has 1 new H–H contact at a bonding distance (0.92 Å). So this value isn't comparable with an intact ion's. ", "ωB97M-V": 6.33, "PBE0-D3(BJ)": 6.32, "r²SCAN-D4": 6.39, "B2GP-PLYP-D3(BJ)": 6.27}, {"member": "MoH3 (X = H)", "note": "MoH3⁺ has 1 new H–H contact at a bonding distance (0.78 Å). So this value isn't comparable with an intact ion's.", "ωB97M-V": 7.5, "PBE0-D3(BJ)": 7.54, "r²SCAN-D4": 7.73, "B2GP-PLYP-D3(BJ)": 7.45, "CCSD(T)": 7.48}, {"member": "MoH2F (X = F)", "note": "MoH2F⁺ has 1 new H–H contact at a bonding distance (0.77 Å). So this value isn't comparable with an intact ion's.", "ωB97M-V": 8.13, "PBE0-D3(BJ)": 8.19, "r²SCAN-D4": 8.43, "B2GP-PLYP-D3(BJ)": 8.08, "CCSD(T)": 8.16}, {"member": "MoH2Cl (X = Cl)", "note": "MoH2Cl⁺ has 1 new H–H contact at a bonding distance (0.78 Å). So this value isn't comparable with an intact ion's.", "ωB97M-V": 8.04, "PBE0-D3(BJ)": 8.05, "r²SCAN-D4": 8.21, "B2GP-PLYP-D3(BJ)": 7.99, "CCSD(T)": 8.05}], "agreement": {"margin": 0.05, "all methods": {"on_each_member's_sign": {"agree": 6, "disagree": 0}, "on_each_pair's_order": {"agree": 14, "disagree": 0, "too_close_to_tell": 1}}, "PBE0-D3(BJ) against ωB97M-V": {"on_each_member's_sign": {"agree": 6, "disagree": 0}, "on_each_pair's_order": {"agree": 14, "disagree": 0, "too_close_to_tell": 1}, "mean_difference": 0.0133, "mean_absolute_difference_as_percent_of_the_mean_size": 0.3, "mean_absolute_difference_in_changes_between_members_as_percent_of_their_mean_size": 3.8}, "r²SCAN-D4 against ωB97M-V": {"on_each_member's_sign": {"agree": 6, "disagree": 0}, "on_each_pair's_order": {"agree": 14, "disagree": 0, "too_close_to_tell": 1}, "mean_difference": 0.158, "mean_absolute_difference_as_percent_of_the_mean_size": 2.2, "mean_absolute_difference_in_changes_between_members_as_percent_of_their_mean_size": 11.5}, "B2GP-PLYP-D3(BJ) against ωB97M-V": {"on_each_member's_sign": {"agree": 6, "disagree": 0}, "on_each_pair's_order": {"agree": 14, "disagree": 0, "too_close_to_tell": 1}, "mean_difference": -0.055, "mean_absolute_difference_as_percent_of_the_mean_size": 0.8, "mean_absolute_difference_in_changes_between_members_as_percent_of_their_mean_size": 1.5}, "CCSD(T) against ωB97M-V": {"on_each_member's_sign": {"agree": 5, "disagree": 0}, "on_each_pair's_order": {"agree": 10, "disagree": 0}, "mean_difference": 0.024, "mean_absolute_difference_as_percent_of_the_mean_size": 0.4, "mean_absolute_difference_in_changes_between_members_as_percent_of_their_mean_size": 3.7}}}, {"quantity": "the adiabatic electron affinity, in eV", "methods_and_checks": ["Single points in PySCF, in a triple-zeta basis with diffuse functions (quadruple zeta for CCSD(T)), on ωB97X-D3(BJ) structures, with a shared spin–orbit shift and, unless the value is vertical, zero-point energy. A member may never have been made. Each ion has the lowest form that any start reached. Other isomers weren't searched for, and may lie lower. The check that follows covers only the members that are marked as within it. On 36 measured adiabatic electron affinities of transition metals' compounds (mostly oxides and carbonyls, with only two halides), ωB97M-V is off by a mean of 0.20 eV (9.8%), which passes the limit of 12% that was set beforehand, as do its trends."], "members": [{"member": "MoCpH2 (X = Cp)", "ωB97M-V": 1.11, "PBE0-D3(BJ)": 1.07, "r²SCAN-D4": 1.13, "B2GP-PLYP-D3(BJ)": 1.04, "CCSD(T)": 1.16}, {"member": "Mo(EtCp)H2 (X = EtCp, ethylcyclopentadienyl)", "note": "The triplet of Mo(EtCp)H2⁻ lies too close to its quintet to be sure of its spin.", "ωB97M-V": 1.07, "PBE0-D3(BJ)": 1.01, "r²SCAN-D4": 1.07, "B2GP-PLYP-D3(BJ)": 0.99, "CCSD(T)": 1.11}, {"member": "Mo(iPrCp)H2 (X = iPrCp, isopropylcyclopentadienyl)", "note": "The triplet of Mo(iPrCp)H2⁻ lies too close to its quintet to be sure of its spin.", "ωB97M-V": 1.1, "PBE0-D3(BJ)": 1.05, "r²SCAN-D4": 1.1, "B2GP-PLYP-D3(BJ)": 1.02}, {"member": "MoH3 (X = H)", "ωB97M-V": 1.15, "PBE0-D3(BJ)": 1.11, "r²SCAN-D4": 1.07, "B2GP-PLYP-D3(BJ)": 1.06, "CCSD(T)": 1.21}, {"member": "MoH2F (X = F)", "ωB97M-V": 1.41, "PBE0-D3(BJ)": 1.41, "r²SCAN-D4": 1.37, "B2GP-PLYP-D3(BJ)": 1.39, "CCSD(T)": 1.51}, {"member": "MoH2Cl (X = Cl)", "ωB97M-V": 1.96, "PBE0-D3(BJ)": 1.93, "r²SCAN-D4": 1.88, "B2GP-PLYP-D3(BJ)": 1.9, "CCSD(T)": 2.03}], "agreement": {"margin": 0.05, "all methods": {"on_each_member's_sign": {"agree": 6, "disagree": 0}, "on_each_pair's_order": {"agree": 9, "disagree": 0, "too_close_to_tell": 6}}, "PBE0-D3(BJ) against ωB97M-V": {"on_each_member's_sign": {"agree": 6, "disagree": 0}, "on_each_pair's_order": {"agree": 10, "disagree": 0, "too_close_to_tell": 5}, "mean_difference": -0.0367, "mean_absolute_difference_as_percent_of_the_mean_size": 2.8, "mean_absolute_difference_in_changes_between_members_as_percent_of_their_mean_size": 6.6}, "r²SCAN-D4 against ωB97M-V": {"on_each_member's_sign": {"agree": 6, "disagree": 0}, "on_each_pair's_order": {"agree": 9, "disagree": 0, "too_close_to_tell": 6}, "mean_difference": -0.03, "mean_absolute_difference_as_percent_of_the_mean_size": 2.8, "mean_absolute_difference_in_changes_between_members_as_percent_of_their_mean_size": 14.4}, "B2GP-PLYP-D3(BJ) against ωB97M-V": {"on_each_member's_sign": {"agree": 6, "disagree": 0}, "on_each_pair's_order": {"agree": 10, "disagree": 0, "too_close_to_tell": 5}, "mean_difference": -0.0667, "mean_absolute_difference_as_percent_of_the_mean_size": 5.1, "mean_absolute_difference_in_changes_between_members_as_percent_of_their_mean_size": 7.7}, "CCSD(T) against ωB97M-V": {"on_each_member's_sign": {"agree": 5, "disagree": 0}, "on_each_pair's_order": {"agree": 8, "disagree": 0, "too_close_to_tell": 2}, "mean_difference": 0.064, "mean_absolute_difference_as_percent_of_the_mean_size": 4.8, "mean_absolute_difference_in_changes_between_members_as_percent_of_their_mean_size": 6.7}}}, {"quantity": "the peak of the total cross section for ionisation by electrons, in Å²", "methods_and_checks": ["The binary-encounter-Bethe (BEB) model, on PySCF's Hartree–Fock orbitals with its threshold moved to DFT's ionisation energy, or on G₀W₀'s levels from ωB97X-D3(BJ). Both have core potentials beyond Ne. On 1 measured peak cross section of a transition metal's compound, BEB on Hartree–Fock's levels is off by 0.30 Å² (2.0%), but that is too few to judge."], "members": [{"member": "MoCpH2 (X = Cp)", "BEB on Hartree–Fock's levels": 16.2, "BEB on G₀W₀'s levels": 18.7}, {"member": "Mo(EtCp)H2 (X = EtCp, ethylcyclopentadienyl)", "BEB on Hartree–Fock's levels": 21.3, "BEB on G₀W₀'s levels": 24.6}, {"member": "Mo(iPrCp)H2 (X = iPrCp, isopropylcyclopentadienyl)", "BEB on Hartree–Fock's levels": 23.8, "BEB on G₀W₀'s levels": 27.5}, {"member": "MoH3 (X = H)", "BEB on Hartree–Fock's levels": 6.81, "BEB on G₀W₀'s levels": 7.77}, {"member": "MoH2F (X = F)", "BEB on Hartree–Fock's levels": 6.52, "BEB on G₀W₀'s levels": 7.65}, {"member": "MoH2Cl (X = Cl)", "BEB on Hartree–Fock's levels": 8.99, "BEB on G₀W₀'s levels": 10.3}], "agreement": {"BEB on G₀W₀'s levels against BEB on Hartree–Fock's levels": {"on_each_member's_sign": {"agree": 6, "disagree": 0}, "on_each_pair's_order": {"agree": 15, "disagree": 0}, "mean_difference": 2.15, "mean_absolute_difference_as_percent_of_the_mean_size": 15.4, "mean_absolute_difference_in_changes_between_members_as_percent_of_their_mean_size": 15.6}}}, {"quantity": "the mean static electronic polarisability, in Å³", "methods_and_checks": ["ωB97M-V without its VV10 term, in PySCF, with all electrons in x2c-TZVPPall and diffuse functions. The polarisability is the electronic part alone, from the dipole in small static fields. The check that follows covers only the members that are marked as within it. On 16 measured polarisabilities (of hydrides, halides, three metallocenes and OsO4), ωB97M-V is off by a mean of 0.31 Å³ (3.6%), which passes the limit of 6% that was set beforehand, as do its trends."], "members": [{"member": "MoCpH2 (X = Cp)", "ωB97M-V": 14.4}, {"member": "Mo(EtCp)H2 (X = EtCp, ethylcyclopentadienyl)", "ωB97M-V": 18.1}, {"member": "Mo(iPrCp)H2 (X = iPrCp, isopropylcyclopentadienyl)", "ωB97M-V": 19.7}, {"member": "MoH3 (X = H)", "ωB97M-V": 7.57}, {"member": "MoH2F (X = F)", "ωB97M-V": 6.89}, {"member": "MoH2Cl (X = Cl)", "ωB97M-V": 9.13}]}]}